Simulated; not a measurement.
{"formula": "Ti5GeSi2", "space_group": "I4/mcm", "property": "relaxed structure and formation energy", "method": {"name": "r²SCAN", "program": "dft", "known_error": "On alloys and other crystals with few anions or none in our tests, it missed measured formation enthalpies by 0.05 eV per atom and volumes by 1.5% on average. Its competing phases and elements may have used any of our builds. Put on one zero, their energies agreed within 0.13 meV per atom in nine of ten, but about one magnetic run in fifty ended in another state."}, "notes": ["A learned potential took the relaxation's first steps, and DFT finished it. No distortion of lower symmetry was looked for, except any that an order of spins or orbitals brings, so the crystal may be unstable against one.", "The hull is built from a list of measured and predicted phases of these elements, in the same method. Most of those were relaxed by a learned potential and then loosely by DFT, which in a few left the potential's cell as it was.", "In our tests the cohesive energies of 22 transition metals missed by 0.4 eV per atom on average, and a compound carries its elements' errors in proportion.", "The states at the Fermi level are averaged over about 0.1 eV.", "A label such as Ti1 counts that element's sites, in the structure's order.", "The formation energy is relative to ω-Ti (lower in r²SCAN than its usual form), diamond Ge and diamond Si.", "Our list of phases has no other structure of this formula, so none was compared."], "caution": "Some of these results are doubtful; see the notes after them.", "structure": {"cell": {"a": 6.574, "c": 11.528}, "sites": [["Ti", "4c", 0, 0, 0], ["Ti", "16l", 0.1658, 0.6658, 0.1494], ["Ge", "4a", 0, 0, 0.25], ["Si", "8h", 0.3702, 0.8702, 0]], "relaxed_in": "r²SCAN", "before_relaxation": {"source": "a calculated one from the Alexandria database", "space_group": "I4/mcm", "cell": {"a": 6.595, "c": 11.502}, "sites": [["Ti", "4c", 0, 0, 0], ["Ti", "16l", 0.1628, 0.6628, 0.1503], ["Ge", "4a", 0, 0, 0.25], ["Si", "8h", 0.3683, 0.8683, 0]]}}, "values": {"formation_energy_eV_per_atom": -0.754, "energy_above_hull_meV_per_atom": 31, "cohesive_energy_eV_per_atom": 5.33, "band_gap_eV": 0.0, "states_at_fermi_level_per_eV_per_atom": 0.67, "unenhanced_sommerfeld_coefficient_mJ_per_K2_per_mol_of_atoms": 1.59, "density_g_per_cm3": 4.91, "volume_Å3_per_atom": 15.57, "magnetic_order": "antiferromagnetic", "kind_of_order_is_decided_in_this_method": true, "net_moment_μB_per_formula_unit": 0.0, "dimensions_of_bonding": 3, "is_polar": false, "nearest_neighbours_Å": {"Si–Si": 2.41, "Ti–Si": 2.56, "Ti–Ge": 2.71}, "neighbours": {"Ti1": "4 Si at 2.58 Å, 2 Ge at 2.88 Å and 8 Ti at 3.00 Å", "Ti2": "3 Si (1 at 2.56 and 2 at 2.61 Å), 2 Ge at 2.71 Å and 11 Ti at 2.80 to 3.47 Å", "Ge": "10 Ti (8 at 2.71 and 2 at 2.88 Å)", "Si": "1 Si at 2.41 Å and 8 Ti (2 at 2.56, 2 at 2.58 and 4 at 2.61 Å)"}, "shortest_distances_of_other_pairs_Å": {"Ge–Si": 3.87}, "lowest_mixture_of_other_formulas": [{"formula": "Ti5Si3", "space_group": "P6_3/mcm", "share_of_atoms": 0.667, "formation_energy_eV_per_atom": -0.802, "structure_is_from": "the Materials Project"}, {"formula": "Ti5Ge3", "space_group": "P6_3/mcm", "share_of_atoms": 0.333, "formation_energy_eV_per_atom": -0.75, "structure_is_from": "the Materials Project"}], "energy_above_that_mixture_meV_per_atom": 31}, "notes_on_the_results": {"notes": ["The relaxed crystal is itself among the listed phases, one from Alexandria.", "DFT often gives a metal weak moments that the real one lacks, so this one's may not be real."]}, "run_times": {"relaxation_and_ground_state": ["The learned potential PET-MAD, first guess at the structure, which DFT may not use (16 atoms): 9 s on 4 vCPUs (AMD EPYC).", "r²SCAN single point, 32 runs: from 11 s (16 atoms, 128 k-points, spin-polarised, light settings) to 6.5 min (16 atoms, 147 k-points, spin-polarised, light settings) on 4 vCPUs, summing to 44 min.", "r²SCAN single point (16 atoms, 147 k-points, spin-polarised, light settings): 26 s on 16 vCPUs (AMD EPYC).", "r²SCAN relaxation, 2 runs (spin-polarised): 43 s (16 atoms, 144 k-points, 7 steps) and 4.6 min (32 atoms, 72 k-points, 5 steps) on 4 vCPUs.", "r²SCAN single point with band energies (32 atoms, 216 k-points, bands at 66 k-points, spin-polarised): 5 s on one H100 GPU.", "Together these used 3.4 vCPU-hours and 5 s of an H100."]}}